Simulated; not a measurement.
{"formula": "CsRb3Au6S5", "space_group": "P31m", "property": "band gap", "method": {"name": "HSE06, without phonons or spin–orbit coupling, but for the values that name the coupling", "program": "dft", "known_error": "In our tests on 150 semiconductors to which it gave 1 to 4 eV, HSE06 missed the measured gap by 0.3 eV on average, and was up to about 1 eV too narrow in ionic ones."}, "notes": ["HSE06's band edges were sought on its k-mesh, at points where the ground state's bands lie at or near their edges, and where its own levels pointed to a narrower gap. So a place that symmetry doesn't fix is usually taken from those bands, and is only rough.", "The change that spin–orbit coupling makes to the gap is from HSE06 made self-consistent with it.", "In our tests on 16 gaps under 4 eV, HSE06 with the coupling was 0.2 eV narrower than measured on average, and it can be 1 eV narrower in an ionic crystal.", "Coordinates of k are in the reciprocal axes of the conventional cell."], "structure": {"cell": {"a": 9.945, "c": 5.11}, "sites": [["Cs", "1a", 0, 0, 0], ["Rb", "3c", 0.4007, 0, 0.3115], ["Au", "6d", 0.1724, 0.717, 0.7833], ["S", "2b", "1/3", "2/3", 1.0445], ["S", "3c", 0.7445, 0, 0.5152]], "relaxed_in": "r²SCAN+rVV10", "starting_structure": "a calculated one, made by putting other elements into a structure from the Materials Project or the Crystallography Open Database and relaxing it with the learned potential PET-OMat"}, "values": {"band_gap_eV": 3.0, "gap_type": "indirect", "valence_top_at": "A", "conduction_bottom_at": "near k = (0.35, 0.31, 0.06)", "least_direct_gap_eV": 3.09, "least_direct_gap_at": "near k = (0.35, 0.31, 0.02)", "band_gap_with_spin_orbit_eV": 2.85, "least_direct_gap_with_spin_orbit_eV": 2.99}, "ground_state": {"method": "r²SCAN+rVV10", "program": "dft", "energy_above_hull_meV_per_atom": 12, "band_gap_eV": 2.39, "band_gap_with_spin_orbit_eV": 2.22, "magnetic_order": "none"}, "run_times": {"this_property": ["HSE06 single point with band energies, 2 runs (15 atoms): 31 s (16 k-points, bands at 3 k-points) and 46 s (24 k-points, bands at 4 k-points) on 16 vCPUs (AMD EPYC).", "HSE06+SOC single point with band energies (15 atoms, 16 k-points, bands at 3 k-points): 7.1 min on 32 vCPUs (Intel Xeon).", "Together these used 4.1 vCPU-hours."]}}